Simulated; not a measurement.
{"formula": "AgCu4(AsO4)3", "space_group": "C2/c", "property": "electric field gradients and quadrupole couplings", "method": {"name": "r²SCAN+U (U = 3 eV on Cu)", "program": "dft", "known_error": "In our tests on 74 crystals, none a known magnet or with a U, 83 quadrupole couplings lay typically 10% from the measured ones, but small ones can be far off, and in four salts with nearly degenerate d orbitals Fe's Mössbauer splittings were mostly 1.6 to 3 times too large."}, "notes": ["The gradients are for atoms at rest. Vzz is the tensor's principal value of largest size. A coupling is the size of eQVzz/h, for the isotope's tabulated quadrupole moment Q (Stone, IAEA, INDC(NDS)-0833, 2021). A site's number counts its element's sites in the structure's order.", "The gradients are those of the magnetic state, whose order, uneven filling of the orbitals or slight distortion can give a site a gradient or an asymmetry that the structure's symmetry forbids. Where it makes a site's atoms differ, the largest is given. An NQR line leaves out the hyperfine field of that order, which would split it.", "The remaining notes are on the crystal's structure and ground state.", "In our tests on ten oxides and oxychlorides of divalent Cu, the gap in r²SCAN with a U missed measured ones by 0.4 eV on average, and was from 1.0 too narrow to 0.4 too wide.", "r²SCAN+U can choose the wrong magnetic order, or give one to a crystal that really has none.", "Where Cu is beyond divalent, the gap and the moments can be false: r²SCAN with a U gave both to LaCuO₃, whose films are paramagnetic metals (Wang et al., arXiv:2504.07369, 2025)."], "caution": "Some of these results are doubtful; see the notes after them.", "values": {"sites": {"Ag": {"Vzz_1e21_V_per_m2": -4.75, "asymmetry": 0.6}, "Cu1": {"Vzz_1e21_V_per_m2": -9.88, "asymmetry": 0.22, "Vzz_axis": "at 81° to its shortest bond (to O)", "isotope": "63Cu", "quadrupole_coupling_size_MHz": 52.5, "highest_NQR_line_MHz": 26.5}, "Cu2": {"Vzz_1e21_V_per_m2": -18.8, "asymmetry": 0.12, "Vzz_axis": "along c", "isotope": "63Cu", "quadrupole_coupling_size_MHz": 100, "highest_NQR_line_MHz": 50.1}, "Cu3": {"Vzz_1e21_V_per_m2": -20.0, "asymmetry": 0.21, "Vzz_axis": "along c", "isotope": "63Cu", "quadrupole_coupling_size_MHz": 107, "highest_NQR_line_MHz": 53.7}, "As1": {"Vzz_1e21_V_per_m2": 11.0, "asymmetry": 0.55, "isotope": "75As", "quadrupole_coupling_size_MHz": 82.9, "highest_NQR_line_MHz": 43.5}, "As2": {"Vzz_1e21_V_per_m2": 5.42, "asymmetry": 0.46, "isotope": "75As", "quadrupole_coupling_size_MHz": 40.8, "highest_NQR_line_MHz": 21.1}, "O1": {"Vzz_1e21_V_per_m2": 13.7, "asymmetry": 0.29, "isotope": "17O", "quadrupole_coupling_size_MHz": 8.45, "highest_NQR_line_MHz": 2.49}, "O2": {"Vzz_1e21_V_per_m2": -11.2, "asymmetry": 0.81, "isotope": "17O", "quadrupole_coupling_size_MHz": 6.95, "highest_NQR_line_MHz": 1.9}, "O3": {"Vzz_1e21_V_per_m2": 12.1, "asymmetry": 0.78, "isotope": "17O", "quadrupole_coupling_size_MHz": 7.51, "highest_NQR_line_MHz": 2.06}, "O4": {"Vzz_1e21_V_per_m2": 13.3, "asymmetry": 0.39, "isotope": "17O", "quadrupole_coupling_size_MHz": 8.21, "highest_NQR_line_MHz": 2.39}, "O5": {"Vzz_1e21_V_per_m2": 13.0, "asymmetry": 0.29, "isotope": "17O", "quadrupole_coupling_size_MHz": 8.05, "highest_NQR_line_MHz": 2.38}, "O6": {"Vzz_1e21_V_per_m2": 13.4, "asymmetry": 0.49, "isotope": "17O", "quadrupole_coupling_size_MHz": 8.31, "highest_NQR_line_MHz": 2.39}}}, "structure": {"cell": {"a": 12.079, "b": 12.448, "c": 7.308, "beta": 118.09}, "sites": [["Ag", "4e", 0, 0.0113, 0.25], ["Cu", "4e", 0, 0.4955, 0.25], ["Cu", "4e", 0, 0.7351, 0.25], ["Cu", "8f", 0.2203, 0.1571, 0.6384], ["As", "4e", 0, 0.2767, 0.25], ["As", "8f", 0.2276, 0.1185, 0.1202], ["O", "8f", 0.044, 0.2033, 0.4657], ["O", "8f", 0.1033, 0.3768, 0.2582], ["O", "8f", 0.1175, 0.3887, 0.8251], ["O", "8f", 0.1459, 0.1684, 0.8774], ["O", "8f", 0.1686, 0.0048, 0.6175], ["O", "8f", 0.2215, 0.1929, 0.3074]], "relaxed_in": "r²SCAN+U (U = 3 eV on Cu)", "starting_structure": "a measured one from the Crystallography Open Database"}, "ground_state": {"method": "r²SCAN+U", "program": "dft", "energy_above_hull_meV_per_atom": 0, "magnetic_order": "antiferromagnetic"}, "notes_on_the_results": {"notes": ["By Löwdin's projections, Cu1's d orbitals hold 9.27 electrons, and dxy + dx²−y² − (dxz + dyz)/2 − dz² is −0.62, with z along the axis of Vzz; Cu2's d orbitals hold 9.22 electrons, and dxy + dx²−y² − (dxz + dyz)/2 − dz² is −0.71, with z along the axis of Vzz; Cu3's d orbitals hold 9.22 electrons, and dxy + dx²−y² − (dxz + dyz)/2 − dz² is −0.71, with z along the axis of Vzz. These counts move charge from anions to cations, so they compare only between sites with like neighbours, and to about 0.03 electron. A positive imbalance makes Vzz more positive, but uneven p orbitals, which aren't counted, often outweigh it.", "Where the asymmetry is near 1, Vzz's sign and axis say little.", "The remaining notes are on the crystal's structure and ground state.", "The electrons with a U may settle in several states, and this is the lowest that a search found in this cell."]}, "run_times": {"this_property": ["r²SCAN+U single point with electric field gradients (80 atoms, 45 k-points, spin-polarised): 4.9 min on 16 vCPUs (AMD EPYC).", "r²SCAN+U single point (80 atoms, 45 k-points, spin-polarised): 3.8 min on 16 vCPUs (AMD EPYC).", "Together these used 2.3 vCPU-hours."]}}